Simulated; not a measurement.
{"formula": "Nb3Pt", "space_group": "Pm-3n", "property": "Bader charges", "method": {"name": "r²SCAN, with Bader's analysis of the density", "program": "our DFT code", "known_error": "In our tests on over 100 crystals, our DFT code's and VASP's mean charges of an element differed by 0.01 e in the median, and by about 0.3 e at most, in perchlorates, where our DFT code's match a calculation with all the electrons."}, "notes": ["A Bader charge is not an oxidation state: in a salt it's usually smaller, and in an alloy it also counts how the atoms share the space.", "Our own script averages the atoms' charges, and gives any maximum of the density on a bond between two like atoms of a non-metal or metalloid to those atoms.", "Electrons between the atoms, as in an electride, count as an atom's unless the density has a maximum there.", "The values leave out spin–orbit coupling."], "structure": {"cell": {"a": 5.171}, "sites": [["Nb", "6c", 0.25, 0, 0.5], ["Pt", "2a", 0, 0, 0]], "relaxed_in": "r²SCAN", "starting_structure": "a measured one from the Crystallography Open Database"}, "values": {"mean_charges_e": {"Nb": 0.7, "Pt": -2.11}, "mean_basin_volumes_Å3": {"Nb": 15.3, "Pt": 23.3}}, "ground_state": {"method": "r²SCAN", "program": "our DFT code", "energy_above_hull_meV_per_atom": 0, "magnetic_order": "none"}, "run_times": {"this_property": ["Our DFT code, r²SCAN single point with Bader charges (8 atoms, 686 k-points): 9 s on 4 vCPUs (AMD EPYC)."]}}